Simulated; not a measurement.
{"formula": "Y2Rh4Ga5", "space_group": "Fmmm", "property": "plasma frequency and Fermi velocity", "method": {"name": "r²SCAN", "program": "The DFT code and BoltzTraP2 26.3.1", "known_error": "In our tests on 28 metals, its plasma frequencies missed the measured ones by 13% in the median and were mostly too high, most of all in the magnets Fe and FeSn, at 1.7 and 2.6 times the measured."}, "notes": ["BoltzTraP2 interpolated the bands from 476 irreducible k-points. The sums over the Fermi surface are at 300 K, without spin–orbit coupling. The plasma frequency is Drude's, unscreened. All electrons are taken to have one mean free path λ, which isn't calculated. Correlations that make electrons heavier are left out."], "values": {"plasma_frequency_eV": 2.8, "rms_fermi_velocity_1e5_m_per_s": 3.12, "resistivity_times_mean_free_path_1e-16_ohm_m2": 21.7, "lowest_plasma_frequency_eV": 2.34, "highest_plasma_frequency_eV": 3.42, "resistivity_times_mean_free_path_along_best_axis_1e-16_ohm_m2": 17.5, "resistivity_times_mean_free_path_along_worst_axis_1e-16_ohm_m2": 28.3}, "structure": {"cell": {"a": 5.302, "b": 9.488, "c": 15.566}, "sites": [["Y", "8i", 0, 0, 0.3481], ["Rh", "16m", 0, 0.1586, 0.1264], ["Ga", "4a", 0, 0, 0], ["Ga", "8e", 0.25, 0.25, 0], ["Ga", "8f", 0.25, 0.25, 0.25]], "relaxed_in": "r²SCAN", "starting_structure": "a calculated one from the Alexandria database"}, "ground_state": {"method": "r²SCAN", "program": "dft", "energy_above_hull_meV_per_atom": 93, "magnetic_order": "none"}, "notes_on_the_results": {"notes": ["The plasma frequency is 3.42 eV along c, 2.53 along b and 2.34 along a, with a root mean square of 2.80. On their own k-mesh, these sums have 0.55 states per eV and atom at the Fermi level.", "The resistivity times λ is 17.5 × 10⁻¹⁶ Ω m² along c, 21.9 along b and 28.3 along a, with a harmonic mean of 21.7."]}, "run_times": {"this_property": ["r²SCAN single point with band energies, 5 runs (11 atoms, 240 k-points): from 10 s (bands at 72 k-points) to 32 s (bands at 320 k-points) on 16 vCPUs, summing to 94 s.", "BoltzTraP2, band interpolation and Boltzmann transport, 3 runs (11 atoms, 4 bands): from 4 s (72 irreducible k-points) to 5 s (476 irreducible k-points) on 4 vCPUs (AMD EPYC), summing to 13 s.", "Together these used 26 vCPU-minutes."]}}